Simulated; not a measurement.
{"formula": "Sr(NO3)2", "space_group": "Pa-3", "property": "the electronic and static permittivities, Born charges and optical vibrations at Γ", "method": {"name": "the dielectric response, starting from the crystal as relaxed in revPBE", "program": "our DFT code", "run_in": "revPBE", "as_run": ["Our DFT code calculated the response to a field and the vibrations at Γ by perturbation theory in revPBE, for the relaxed crystal."], "by_quantity": ["birefringence: revPBE, of the electrons alone, at long wavelengths; in size", "refractive index: revPBE, of the electrons alone, at long wavelengths"], "in_general": "Perturbation theory gives the electronic permittivity and, except in most magnets, the Born charges. Where it can't take the ground state's functional, another stands in. Harmonic vibrations give the ions' part. Against measurements, r²SCAN's electronic permittivity was typically 5% off (HSE06's 2%), at worst 31% high or 66% low, and the top frequency 3%. Across 120 crystals, r²SCAN's static permittivity was typically 4% off below 20, and 21% above. Our DFT code gives the electrons' response and force constants. A repeat uses VASP. Our own scripts take slopes where runs give only forces or Berry phases, impose symmetry and sum rules, find the modes, and apply Gonze and Lee's formulas."}, "notes": ["Our DFT code calculated the response to a field and the vibrations at Γ by perturbation theory in revPBE, for the relaxed crystal."], "caution": "Some of these results are doubtful; see the notes after them.", "values": {"electronic_permittivity": 2.37, "static_permittivity": null, "refractive_index": 1.538, "birefringence": 0, "lowest_optical_vibration_at_Γ_in_cm⁻¹": -13, "highest_vibration_at_Γ_without_the_longitudinal_shift_in_cm⁻¹": 1386, "highest_vibration_at_Γ_with_the_longitudinal_shift_in_cm⁻¹": 1403}, "structure": {"cell": {"a": 8.128}, "sites": [["Sr", "4a", 0, 0, 0], ["N", "8c", 0.3422, 0.3422, 0.3422], ["O", "24d", 0.0314, 0.7323, 0.7898]], "relaxed_in": "revPBE", "starting_structure": "a measured one from the Crystallography Open Database"}, "notes_on_the_results": {"notes": ["Electronic permittivity ε∞, with the ions held: 2.37. Well below the gap and above the vibrations, the mean gives a refractive index of 1.538.", "Born charges in e, as means over directions: Sr +2.52 (principal values +2.17, +2.70 and +2.70), N +1.81 (principal values +0.17, +2.63 and +2.63), O −1.02 (principal values −1.82, −0.92 and −0.33).", "The static permittivity is too unsure to count as a result. A polar vibration, at 13i cm⁻¹, is too near zero to tell whether the crystal would distort, since for such a vibration a real frequency under 28 cm⁻¹ can't be told from an imaginary one. From the electrons and the real vibrations alone, the static permittivity would be 8.70.", "Optical vibrations at Γ, without the longitudinal shift, run from 13i to 1386 cm⁻¹, and number 105. The lowest one's kinetic energy is 65% O and 29% Sr, and the highest one's 71% N and 29% O. With the field that a long polar wave brings, the highest frequency in any direction is 1403 cm⁻¹."], "on_the_method": {"caveats": ["The static permittivity is too unsure to count as a result. A polar vibration, at 13i cm⁻¹, is too near zero to tell whether the crystal would distort, since for such a vibration a real frequency under 28 cm⁻¹ can't be told from an imaginary one."]}}, "run_times": {"this_calculation": ["Our DFT code, revPBE DFPT Γ-point phonons, permittivity and Born charges with their ground state (36 atoms, 3×3×3 k-mesh): 4.0 min on 16 vCPUs (Intel Xeon)."]}}